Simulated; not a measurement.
{"formula": "Sr2ThF8", "space_group": "I4/mmm", "property": "spin–orbit splittings at the band edges", "method": {"name": "r²SCAN with spin–orbit coupling", "program": "dft", "known_error": "In our tests on 11 semiconductors with no atom heavier than tellurium, r²SCAN's split-off energies were typically 5% under the measured ones (in Carrier and Wei, arXiv:cond-mat/0403409), while its gaps are usually too narrow, and its spin splittings have had only one test against measurement (Sakano et al., arXiv:1205.3005)."}, "notes": ["The bands, and so the gap, were made self-consistent with spin–orbit coupling, with no atom moved.", "The crystal has an inversion, which with time reversal keeps every level twofold, so no band's spins are split.", "Coordinates of k are in the reciprocal axes of the conventional cell.", "The remaining notes are on the crystal's structure and ground state.", "The gap of a halide in r²SCAN is typically 25 to 35% too narrow, by our tests."], "values": {"r²SCAN_gap_without_the_coupling_eV": 7.68, "r²SCAN_gap_with_the_coupling_eV": 7.6, "valence_top_at": "Γ", "conduction_bottom_at": "zone-boundary point k = (0.5, 0.5, 0)", "valence_spin_splitting_meV": 0, "valence_spin_splitting_coefficient_α_eV_Å": 0, "conduction_spin_splitting_meV": 0, "conduction_spin_splitting_coefficient_α_eV_Å": 0}, "structure": {"cell": {"a": 5.88, "c": 11.22}, "sites": [["Sr", "4d", 0, 0.5, 0.25], ["Th", "2a", 0, 0, 0], ["F", "16m", 0.224, 0.224, 0.1258]], "relaxed_in": "r²SCAN", "starting_structure": "a calculated one, made by putting other elements into a structure from the Materials Project or the Crystallography Open Database and relaxing it with the learned potential PET-OMat"}, "ground_state": {"method": "r²SCAN", "program": "dft", "energy_above_hull_meV_per_atom": 63, "magnetic_order": "none"}, "notes_on_the_results": {"notes": ["Without the coupling, the conduction edge at the zone-boundary point k = (0.5, 0.5, 0) has three levels within 168 meV. With it, the second pair of levels there lies 115 meV higher than the first, and the third 296 meV higher. The closest fit to one threefold level has a split-off energy of 207 meV, with the reverse of the coupling's sign in p orbitals. That doesn't count as a value, since they may be unrelated f levels of Th.", "Without the coupling, the valence edge isn't a threefold level that lies clear of the other bands, so it gets no split-off energy."]}, "run_times": {"this_property": ["r²SCAN+SOC single point with band energies (11 atoms, 75 k-points, with a search for the band edges over many further k-points): 15 s on 16 vCPUs (Intel Xeon)."]}}